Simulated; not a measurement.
{"formula": "TiSnO3", "space_group": "R-3", "property": "surface energy and band edges", "of": {"face": "(0 0 0 1)", "termination": "Sn, with 3 O at 1.13 Å beneath it as cut"}, "method": {"name": "r²SCAN+rVV10 on a slab, with HSE06 for the band edges that are marked so", "program": "dft", "known_error": "In our tests on ten faces, ionisation energies were on average 0.4 eV off in HSE06 and 0.8 in r²SCAN, and up to 1.1 and 1.7 too low (MgO), and seven faces' affinities 0.3 and 0.4 eV off on average, and up to 0.9 and 1.2; the surface energy is untested."}, "notes": ["Layers, chains or molecules can stay where the learned potential left them, with forces under the limit, so the outer atoms' moves are unsure.", "The cut breaks no bond between nearest neighbours.", "The slab is bare and stoichiometric. A learned potential (PET-OMat) chose its cut and starting positions, from which r²SCAN+rVV10 relaxed it, with its middle held. A reconstruction may have been missed.", "The values leave out spin–orbit coupling.", "The remaining notes are on the crystal's structure and ground state.", "The gap in r²SCAN+rVV10 is typically 20 to 30% too narrow, by our tests."], "structure": {"cell": {"a": 5.061, "c": 20.541}, "sites": [["Ti", "6c", 0, 0, 0.1701], ["Sn", "6c", 0, 0, 0.393], ["O", "18f", 0.0012, 0.3554, 0.5519]], "relaxed_in": "r²SCAN+rVV10", "starting_structure": "a calculated one from the Materials Project", "slab": {"atoms": 30, "thickness_A": 20.5, "surface_cell": {"a": 5.06, "b": 5.06, "gamma": 120.0}}}, "values": {"surface_energy_J_per_m2": 0.14, "cleavage_energy_meV_per_A2": 16.9, "ionisation_energy_eV": 4.64, "electron_affinity_eV": 3.41, "ionisation_energy_hse06_eV": 4.81, "electron_affinity_hse06_eV": 2.91, "gap_at_face_eV": 1.23, "tensile_surface_stress_averaged_over_directions_N_per_m": 0.1, "outer_atoms_move_out_from_slab_middle_A": {"Sn": 0.01}}, "ground_state": {"method": "r²SCAN+rVV10", "program": "dft", "energy_above_hull_meV_per_atom": 27, "magnetic_order": "none"}, "run_times": {"this_property": ["The learned potential PET-OMat, first guess at the structure, which DFT may not use (10 atoms): 9 s on 4 vCPUs (AMD EPYC).", "The learned potential PET-OMat, screening and relaxations of candidate slabs (at most 128 atoms, 15 faces): 3.7 min on 16 vCPUs (Intel Xeon).", "r²SCAN+rVV10 relaxation in a fixed cell (20 atoms, 16 k-points, cell with vacuum, 9 steps): 56 s on 4 vCPUs (Intel Xeon Platinum 8259CL).", "r²SCAN+rVV10 single point, 2 runs: 6 s (10 atoms, 4×4×4 k-mesh) and 11 s (20 atoms, 16 k-points, cell with vacuum) on 4 vCPUs (Intel Xeon 6975P-C).", "r²SCAN+rVV10 relaxation in a fixed cell (30 atoms, 16 k-points, cell with vacuum, 2 steps): 10 s on 16 vCPUs (AMD EPYC).", "r²SCAN+rVV10 single point, 2 runs (cell with vacuum): 11 s (20 atoms, 9 k-points) and 19 s (30 atoms, 16 k-points) on 4 vCPUs (AMD EPYC).", "r²SCAN+rVV10 single point with band energies (30 atoms, 16 k-points, bands at 14 k-points, cell with vacuum): 15 s on 16 vCPUs (AMD EPYC).", "r²SCAN+rVV10 single point with band energies, 2 runs (10 atoms, bands at 1 k-point): 6 s (49 k-points) and 7 s (108 k-points) on 4 vCPUs (AMD EPYC).", "HSE06 single point with band energies (10 atoms, 108 k-points, bands at 2 k-points): 21 s on 16 vCPUs (AMD EPYC).", "HSE06 single point (20 atoms, 9 k-points, cell with vacuum): 14 s on 16 vCPUs (AMD EPYC).", "Together these used 84 vCPU-minutes."]}}